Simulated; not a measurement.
{"property": "hyperfine couplings of a paramagnetic defect, as ESR and ENDOR would see them", "host": "crystalline InGaZnO₄, with Ga and Zn ordered in rows", "formula": "InGaZnO4", "defect": "Si on a site of Ga next to Zn on a site of Ga", "symbol": "Si_Ga–Zn_Ga", "charge": 1, "spin_S": "1/2", "method": "Every coupling is calculated by DFT, and not measured, in the plane-wave PAW program VASP 6.6.1 (a patched build), with the tensors as in Szász, Hornos, Marsman and Gali (Phys. Rev. B 88, 075202). Each is under its method's name: the screened hybrid HSE06; DD-PBE0, an unscreened hybrid with a share of 1/ε∞ = 0.247 of exact exchange (with ε∞ from r²SCAN in our DFT code); the meta-GGA r²SCAN; or the GGA PBEsol. With less exact exchange a trapped carrier tends to spread further. The cell has 168 sites, on r²SCAN's lattice from our DFT code, with the Γ point alone, a cutoff of 405 eV and the PAW files Ga_d_GW, In_d, O, Si_GW and Zn_GW. The starting structure and the spin came from an earlier search over sites, shapes and spins, in r²SCAN and HSE06 in our DFT code. HSE06 relaxed it at that spin, aiming at forces under 0.05 eV/Å. Each method was then made self-consistent at that one structure and spin, from HSE06's orbitals. The contact term includes VASP's perturbative term for the core's polarisation at O, which VASP finds with a GGA's potential in every method. It leaves out the frozen core's polarisation at Ga, In, Si and Zn. The calculation is scalar-relativistic, with no spin–orbit coupling, and so has no g shift and no orbital term. It has no vibrations either. Nuclear spins, moments and abundances are from EasySpin's table, after Stone (IAEA INDC(NDS)-0658 and 0650). For Zn the quadrupole moment is from Stone's later table (INDC(NDS)-0833).", "lab_check": "For nuclei other than transition-metal guests' own, the method passed its check against 73 measured couplings of 45 centres: HSE06's median error in a coupling's size was 7%, with 65 within 30%. DD-PBE0's was 7%, r²SCAN's 10% and PBEsol's 19%. HSE06's median error in 16 measured quadrupole couplings' sizes was 8%, and 58 of 71 centres had the point group of their source's model. Signs weren't checked, and many of the measured values were read from abstracts or from others' tables. Another 8 measured centres have no finished calculation.", "known_error": "In tests in HSE06 on a few centres, the largest coupling of the atom with the most spin changed by up to 7% in a cell twice as large (5 centres, in SiC, AlN, Si₃N₄ and HfO₂), by up to 3% with a higher cutoff and finer grids (9 centres), and by under 1% when relaxed further (10). In the first two of those tests, weaker couplings changed by up to 11% and 6%. All of those were at the Γ point. For five more centres in smaller cells of InGaZnO₄, In₂O₃ and ZnO, three of them at a mean-value point, the higher cutoff and finer grids changed none by over 4%. In narrower gaps the spin reaches further, and the errors are larger: for Se⁺ in Si, in PBEsol, 512 sites on a mesh changed the nearest Si's coupling by about 20%, and a weaker one by over a factor of two. Each PAW file was tested on a few small radicals or free ions, against all-electron X2C in PySCF in the same functional, with the coupling's operator by our own code. Each isotope below has VASP's error in a for the worst test with s-like spin, and for the worst with pure p or d spin, whose a comes from polarisation alone, where there was such a test. Those errors are percentages of the all-electron HSE06 value, and a positive one lies on the side away from zero. With p or d spin, much of r²SCAN's and PBEsol's difference from HSE06 in a is this error in the core's treatment, so b and the atoms' spins compare the functionals more fairly. The field gradients weren't tested in that way. Quadrupole couplings of B, Zn, Ga, Ge and In may be somewhat off. Searching 61 defects again, with three times the random moves, found a lower state at 7 of their 183 stable charges (4%).", "definitions": "Couplings are for H = S·A·I, with the state's whole spin S, and include the sign of the isotope's magnetic moment. The isotropic part a is the contact term. The axial part b is half of the dipolar principal value of largest size, so an axial tensor has a + 2b along its axis and a − b across it. At g = 2, 28.0 MHz splits a line by 1 mT. Vzz is the electric field gradient's principal value of largest size, and η is |Vxx − Vyy|/|Vzz|. In the methods other than HSE06, b and Vzz are from the principal values whose axes lie nearest to HSE06's. An atom's spin is the net spin, in electrons, of all the space that is nearer to it than to any other atom, so a vacancy's is shared among its neighbours. The parts by angular momentum are those within its PAW sphere, which misses much of a diffuse orbital and can take in some of a neighbour's. Places are in Å from the defect's middle. They and the axes are in the Cartesian frame of the primitive cell below. A small v is a vacancy.", "structure_in_HSE06": {"in_words": "One Si lies 0.31 Å from a 5-fold site of Ga, with 4 O at 1.64 to 1.68 Å. One Zn lies on a 5-fold site of Ga, with 5 O at 1.95 to 2.17 Å. Those two atoms are 3.19 Å apart.", "atoms_as_element_x_y_z_spin": ["Si 0.77 -1.39 0.13 0.00", "Zn -0.76 1.39 -0.13 0.00", "O -0.63 -0.66 -0.31 0.00", "O 2.13 -0.57 -0.26 0.00", "O 0.82 -3.01 -0.27 0.00", "O 0.74 -1.38 1.81 0.00", "O 0.81 2.47 -0.55 0.00", "O -0.93 1.48 1.85 0.02", "O -2.58 2.54 -0.30 0.79", "O -0.92 1.48 -2.30 0.02", "O 0.81 -1.33 -2.58 0.00", "Ga 0.72 2.41 -2.57 0.00"]}, "spin_on_all_atoms_by_element": {"HSE06": {"Ga": -0.01, "In": 0.0, "O": 1.01, "Si": 0.0, "Zn": 0.01}, "DD-PBE0": {"Ga": -0.01, "In": 0.0, "O": 1.0, "Si": 0.0, "Zn": 0.01}, "r²SCAN": {"Ga": -0.01, "In": -0.01, "O": 0.95, "Si": 0.0, "Zn": 0.06}, "PBEsol": {"Ga": -0.01, "In": 0.0, "O": 0.91, "Si": 0.0, "Zn": 0.1}}, "isotopes": {"⁶⁷Zn": {"I": "5/2", "γ/2π_MHz/T": 2.669, "Q_barn": 0.122, "natural_abundance_percent": 4.1, "tests_on_radicals": {"with s-like spin": {"all_electron_a_in_HSE06_MHz": 577, "VASP's_error_percent": {"HSE06": -2, "r²SCAN": -1, "PBEsol": 0}}, "VASP's_error_in_b_in_HSE06_percent": 3}}, "²⁹Si": {"I": "1/2", "γ/2π_MHz/T": -8.465, "natural_abundance_percent": 4.6832, "tests_on_radicals": {"with s-like spin": {"all_electron_a_in_HSE06_MHz": -416, "VASP's_error_percent": {"HSE06": 1, "r²SCAN": -5, "PBEsol": 2}}, "with pure p spin": {"all_electron_a_in_HSE06_MHz": -145, "VASP's_error_percent": {"HSE06": 3, "r²SCAN": -15, "PBEsol": 8}}, "VASP's_error_in_b_in_HSE06_percent": -1}}, "¹⁷O": {"I": "5/2", "γ/2π_MHz/T": -5.774, "Q_barn": -0.0256, "natural_abundance_percent": 0.038, "tests_on_radicals": {"with s-like spin": {"all_electron_a_in_HSE06_MHz": -275, "VASP's_error_percent": {"HSE06": 3, "r²SCAN": 15, "PBEsol": 6}}, "with pure p spin": {"all_electron_a_in_HSE06_MHz": -58.8, "VASP's_error_percent": {"HSE06": 5, "r²SCAN": 69, "PBEsol": 19}}, "VASP's_error_in_b_in_HSE06_percent": 2}}, "⁶⁹Ga": {"I": "3/2", "γ/2π_MHz/T": 10.248, "Q_barn": 0.171, "natural_abundance_percent": 60.108, "tests_on_radicals": {"with s-like spin": {"all_electron_a_in_HSE06_MHz": 1783, "VASP's_error_percent": {"HSE06": -1, "r²SCAN": -3, "PBEsol": 0}}, "with pure p spin": {"all_electron_a_in_HSE06_MHz": -310, "VASP's_error_percent": {"HSE06": 22, "r²SCAN": 31, "PBEsol": 5}}, "VASP's_error_in_b_in_HSE06_percent": -2}}, "¹¹⁵In": {"I": "9/2", "γ/2π_MHz/T": 9.386, "Q_barn": 0.77, "natural_abundance_percent": 95.71, "tests_on_radicals": {"with s-like spin": {"all_electron_a_in_HSE06_MHz": 3007, "VASP's_error_percent": {"HSE06": -3, "r²SCAN": 0, "PBEsol": 1}}, "with pure p spin": {"all_electron_a_in_HSE06_MHz": -489, "VASP's_error_percent": {"HSE06": -3, "r²SCAN": 2, "PBEsol": -2}}, "VASP's_error_in_b_in_HSE06_percent": 0}}}, "about_the_shells": "No symmetry was imposed on the runs. The approximate point group has those of the crystal's operations that keep the nearby atoms within 0.07 Å (0.2 Å in a flexible network, if its bonds match), and the main spins and their couplings within 15%, in HSE06 or on a mesh if one was run. Spins and tensors are averaged over it, since the supercell and its k-point often have less symmetry than the defect. Where they split like nuclei by more than that, the group found is too low. A shell is the nuclei of one element that lie about as far from the defect's middle and whose principal values match within about 5% of the largest, by symmetry or by chance. Its values are their mean, and its place, neighbours and axis are those of one of them. Only the defect's own atoms, those with the most spin and the most strongly coupled are given, and none that lies nearly as close to the defect's image in the next cell. The values are for one frozen structure, whose spin can be gathered on fewer atoms than ESR finds. A real centre that hops or tunnels between like distortions shows their average, and one on another of the host's sites may differ.", "approximate_point_group": "C1", "shells": [{"nucleus": "⁶⁷Zn", "count": 1, "role": "the defect's own", "place_Å": "-0.76 1.39 -0.13", "from_the_nearest_atom_with_the_most_spin_Å": 2.15, "neighbours": "5 O at 1.95 to 2.17 Å", "spin_on_each_atom": {"HSE06": -0.004, "DD-PBE0": -0.004, "r²SCAN": 0.002, "PBEsol": 0.008}, "spin_in_its_sphere_in_HSE06": {"s": -0.002, "p": -0.004, "d": 0.003}, "isotropic_a_MHz": {"HSE06": -9.7, "DD-PBE0": -9.59, "r²SCAN": -11.0, "PBEsol": -9.35}, "axial_b_MHz": {"HSE06": 0.25, "DD-PBE0": 0.25, "r²SCAN": 0.96, "PBEsol": 1.4}, "principal_values_in_HSE06_MHz": [-10.2, -9.72, -9.19], "quadrupole_coupling_eQVzz/h_MHz": {"HSE06": 15.4, "DD-PBE0": 15.4, "r²SCAN": 12.7, "PBEsol": 10.9}, "η_in_HSE06": 0.93}, {"nucleus": "²⁹Si", "count": 1, "role": "the defect's own", "place_Å": "0.76 -1.39 0.13", "from_the_nearest_atom_with_the_most_spin_Å": 5.18, "neighbours": "4 O at 1.64 to 1.68 Å", "spin_on_each_atom": {"HSE06": 0.0, "DD-PBE0": 0.0, "r²SCAN": 0.0, "PBEsol": 0.0}, "isotropic_a_MHz": {"HSE06": 0.08, "DD-PBE0": 0.1, "r²SCAN": 0.17, "PBEsol": 0.22}, "axial_b_MHz": {"HSE06": -0.09, "DD-PBE0": -0.09, "r²SCAN": -0.08, "PBEsol": -0.07}, "principal_values_in_HSE06_MHz": [0.19, 0.16, -0.1], "axis_of_b_in_HSE06": "-0.64 0.77 -0.09"}, {"nucleus": "¹⁷O", "count": 1, "role": "the one with the most spin in HSE06", "place_Å": "-2.58 2.54 -0.30", "neighbours": "1 Ga at 1.94 Å and 2 Zn at 2.06 to 2.15 Å", "spin_on_each_atom": {"HSE06": 0.791, "DD-PBE0": 0.793, "r²SCAN": 0.575, "PBEsol": 0.421}, "spin_in_its_sphere_in_HSE06": {"s": 0.012, "p": 0.649}, "isotropic_a_MHz": {"HSE06": -52.8, "DD-PBE0": -52.0, "r²SCAN": -75.5, "PBEsol": -20.8}, "core's_part_of_a_in_HSE06_MHz": 104, "axial_b_MHz": {"HSE06": -120, "DD-PBE0": -121, "r²SCAN": -88.7, "PBEsol": -63.1}, "principal_values_in_HSE06_MHz": [-293, 67.9, 67.3], "axis_of_b_in_HSE06": "-0.06 -0.10 0.99", "quadrupole_coupling_eQVzz/h_MHz": {"HSE06": -12.3, "DD-PBE0": -12.3, "r²SCAN": -7.49, "PBEsol": -4.13}, "η_in_HSE06": 0.25}, {"nucleus": "⁶⁹Ga", "count": 1, "place_Å": "-2.55 4.48 -0.14", "from_the_nearest_atom_with_the_most_spin_Å": 1.94, "neighbours": "5 O at 1.85 to 2.14 Å", "spin_on_each_atom": {"HSE06": -0.011, "DD-PBE0": -0.01, "r²SCAN": -0.009, "PBEsol": -0.005}, "spin_in_its_sphere_in_HSE06": {"s": -0.004, "p": -0.009, "d": -0.001}, "isotropic_a_MHz": {"HSE06": -71.1, "DD-PBE0": -70.5, "r²SCAN": -62.3, "PBEsol": -48.8}, "axial_b_MHz": {"HSE06": -1.02, "DD-PBE0": -1.0, "r²SCAN": -0.92, "PBEsol": -0.35}, "principal_values_in_HSE06_MHz": [-73.2, -71.1, -69.2], "quadrupole_coupling_eQVzz/h_MHz": {"HSE06": 18.1, "DD-PBE0": 18.2, "r²SCAN": 13.8, "PBEsol": 11.6}, "η_in_HSE06": 0.85}, {"nucleus": "¹⁷O", "count": 1, "place_Å": "-2.52 4.30 -2.26", "from_the_nearest_atom_with_the_most_spin_Å": 2.64, "neighbours": "2 Ga at 1.91 to 2.14 Å and 2 Zn at 1.98 to 2.01 Å", "spin_on_each_atom": {"HSE06": 0.062, "DD-PBE0": 0.061, "r²SCAN": 0.065, "PBEsol": 0.059}, "spin_in_its_sphere_in_HSE06": {"s": 0.002, "p": 0.057}, "isotropic_a_MHz": {"HSE06": -11.5, "DD-PBE0": -11.5, "r²SCAN": -10.2, "PBEsol": -4.06}, "core's_part_of_a_in_HSE06_MHz": 9.28, "axial_b_MHz": {"HSE06": -11.2, "DD-PBE0": -11.1, "r²SCAN": -11.4, "PBEsol": -9.84}, "principal_values_in_HSE06_MHz": [-33.9, -0.39, -0.32], "axis_of_b_in_HSE06": "-0.04 0.84 -0.54", "quadrupole_coupling_eQVzz/h_MHz": {"HSE06": -2.47, "DD-PBE0": -2.47, "r²SCAN": -2.37, "PBEsol": -2.21}, "η_in_HSE06": 0.84}, {"nucleus": "⁶⁷Zn", "count": 1, "place_Å": "-2.57 2.40 -2.80", "from_the_nearest_atom_with_the_most_spin_Å": 2.5, "neighbours": "4 O at 1.94 to 1.99 Å", "spin_on_each_atom": {"HSE06": 0.01, "DD-PBE0": 0.011, "r²SCAN": 0.028, "PBEsol": 0.035}, "spin_in_its_sphere_in_HSE06": {"s": -0.005, "p": -0.006, "d": 0.022}, "isotropic_a_MHz": {"HSE06": -20.1, "DD-PBE0": -20.0, "r²SCAN": -21.3, "PBEsol": -13.2}, "axial_b_MHz": {"HSE06": 2.38, "DD-PBE0": 2.38, "r²SCAN": 4.38, "PBEsol": 4.72}, "principal_values_in_HSE06_MHz": [-22.7, -22.3, -15.4], "axis_of_b_in_HSE06": "-0.06 -0.06 1.00", "quadrupole_coupling_eQVzz/h_MHz": {"HSE06": -5.74, "DD-PBE0": -5.75, "r²SCAN": -6.05, "PBEsol": -5.87}, "η_in_HSE06": 0.81}, {"nucleus": "¹⁷O", "count": 1, "place_Å": "-4.18 1.52 1.86", "from_the_nearest_atom_with_the_most_spin_Å": 2.88, "neighbours": "1 Zn at 1.97 Å and 3 In at 2.16 to 2.18 Å", "spin_on_each_atom": {"HSE06": 0.037, "DD-PBE0": 0.036, "r²SCAN": 0.061, "PBEsol": 0.066}, "spin_in_its_sphere_in_HSE06": {"s": 0.001, "p": 0.035}, "isotropic_a_MHz": {"HSE06": -4.24, "DD-PBE0": -4.28, "r²SCAN": -8.88, "PBEsol": -4.47}, "core's_part_of_a_in_HSE06_MHz": 5.72, "axial_b_MHz": {"HSE06": -6.85, "DD-PBE0": -6.8, "r²SCAN": -10.6, "PBEsol": -10.7}, "principal_values_in_HSE06_MHz": [-17.9, 2.67, 2.54], "axis_of_b_in_HSE06": "-0.45 -0.28 0.85", "quadrupole_coupling_eQVzz/h_MHz": {"HSE06": -0.44, "DD-PBE0": -0.43, "r²SCAN": -0.91, "PBEsol": -1.07}, "η_in_HSE06": 0.62}, {"nucleus": "¹¹⁵In", "count": 1, "place_Å": "-4.23 -0.42 2.86", "from_the_nearest_atom_with_the_most_spin_Å": 4.63, "neighbours": "6 O at 2.16 to 2.23 Å", "spin_on_each_atom": {"HSE06": 0.0, "DD-PBE0": 0.0, "r²SCAN": -0.001, "PBEsol": 0.0}, "spin_in_its_sphere_in_HSE06": {"s": -0.001}, "isotropic_a_MHz": {"HSE06": -16.7, "DD-PBE0": -16.2, "r²SCAN": -28.7, "PBEsol": -24.9}, "axial_b_MHz": {"HSE06": 0.42, "DD-PBE0": 0.42, "r²SCAN": 0.53, "PBEsol": 0.59}, "principal_values_in_HSE06_MHz": [-17.2, -17.1, -15.9], "axis_of_b_in_HSE06": "0.35 0.81 -0.47", "quadrupole_coupling_eQVzz/h_MHz": {"HSE06": 185, "DD-PBE0": 185, "r²SCAN": 176, "PBEsol": 179}, "η_in_HSE06": 0.49}], "agreement_between_methods": {"about": "Each is against HSE06. The overlap is 1 − Σ|s − s′|/Σ(|s| + |s′|) over all atoms, and is 1 where their spins are the same. The counts and the mean are over the shells above that have a principal value of 5 MHz or more in HSE06, and the mean is of the changes' sizes, in the principal value whose axis lies nearest to that of HSE06's largest. DD-PBE0 has nearly HSE06's share of exact exchange in this host, so their agreement is little test.", "DD-PBE0": {"overlap_of_the_atoms'_spins": 1.0, "shells_with_the_same_sign_of_a": "7 of 7", "same_strongest_shell": true, "mean_change_in_the_largest_principal_value_percent": 1}, "r²SCAN": {"overlap_of_the_atoms'_spins": 0.79, "shells_with_the_same_sign_of_a": "7 of 7", "same_strongest_shell": true, "mean_change_in_the_largest_principal_value_percent": 29}, "PBEsol": {"overlap_of_the_atoms'_spins": 0.63, "shells_with_the_same_sign_of_a": "7 of 7", "same_strongest_shell": true, "mean_change_in_the_largest_principal_value_percent": 34}}, "host_crystal": {"space_group": "P2/m", "primitive_cell_Å": ["6.6346 0.0248 0.0275", "-1.6479 2.8543 0.0000", "1.6985 0.9806 8.6074"], "supercell_matrix": [[-2, -3, 1], [0, 3, -1], [-1, -3, -1]], "nearest_image_Å": 13.2}, "run_times": ["a rough start in PBEsol or PBEsol+U, an HSE06 relaxation, and the couplings in HSE06 and then in the three other methods, in VASP (168 atoms): 9,359 s on 32 vCPUs (AMD EPYC)."]}